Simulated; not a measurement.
{"formula": "SrPt3Ga6", "space_group": "P2_1/m", "property": "relaxed structure and formation energy", "method": {"name": "r²SCAN", "program": "our DFT code", "known_error": "On alloys and other crystals with few anions or none in our tests, it missed measured formation enthalpies by 0.05 eV per atom and volumes by 1.5% on average. Its competing phases and elements may have used any of our builds. Put on one zero, their energies agreed within 0.13 meV per atom in nine of ten, but about one magnetic run in fifty ended in another state."}, "notes": ["A learned potential took the relaxation's first steps, and DFT finished it. No distortion of lower symmetry was looked for, except any that an order of spins or orbitals brings, so the crystal may be unstable against one.", "The values with spin–orbit coupling rest on a further run, with no atom moved. All the others leave it out. In our tests on six compounds, our DFT code and VASP differed by 0.01 eV per atom on average in the coupling's effect on the formation energy.", "The hull is built from a list of measured and predicted phases of these elements, in the same method. Most of those were relaxed by a learned potential and then loosely by DFT, which in a few left the potential's cell as it was.", "In our tests the cohesive energies of 22 transition metals missed by 0.4 eV per atom on average, and a compound carries its elements' errors in proportion.", "The states at the Fermi level are averaged over about 0.1 eV.", "A label such as Pt1 counts that element's sites, in the structure's order.", "The formation energy is relative to fcc Sr (ferromagnetic in r²SCAN, unlike the real metal; the moments lower that metal by about 8 meV per Sr atom), fcc Pt and α-Ga.", "Our list of phases has no other structure of this formula, so none was compared."], "structure": {"cell": {"a": 9.484, "b": 4.201, "c": 9.685, "beta": 97.47}, "sites": [["Sr", "2e", 0.215, 0.25, 0.08], ["Pt", "2e", 0.3486, 0.25, 0.4806], ["Pt", "2e", 0.6437, 0.25, 0.1376], ["Pt", "2e", 0.982, 0.25, 0.6995], ["Ga", "2e", 0.0817, 0.25, 0.4551], ["Ga", "2e", 0.258, 0.25, 0.7187], ["Ga", "2e", 0.5202, 0.25, 0.8901], ["Ga", "2e", 0.5695, 0.25, 0.371], ["Ga", "2e", 0.706, 0.25, 0.6656], ["Ga", "2e", 0.9105, 0.25, 0.1849]], "relaxed_in": "r²SCAN", "before_relaxation": {"source": "a calculated one from the Alexandria database", "space_group": "P2_1/m", "cell": {"a": 9.631, "b": 4.241, "c": 9.687, "beta": 97.58}, "sites": [["Sr", "2e", 0.2162, 0.25, 0.0812], ["Pt", "2e", 0.3465, 0.25, 0.4837], ["Pt", "2e", 0.6446, 0.25, 0.1355], ["Pt", "2e", 0.9805, 0.25, 0.7027], ["Ga", "2e", 0.0808, 0.25, 0.4534], ["Ga", "2e", 0.2539, 0.25, 0.7205], ["Ga", "2e", 0.5212, 0.25, 0.8845], ["Ga", "2e", 0.5634, 0.25, 0.3685], ["Ga", "2e", 0.7059, 0.25, 0.6651], ["Ga", "2e", 0.9124, 0.25, 0.1773]]}}, "values": {"formation_energy_eV_per_atom": -0.683, "energy_above_hull_meV_per_atom": 48, "cohesive_energy_eV_per_atom": 4.27, "band_gap_eV": 0.0, "states_at_fermi_level_per_eV_per_atom": 0.4, "unenhanced_sommerfeld_coefficient_mJ_per_K2_per_mol_of_atoms": 0.95, "density_g_per_cm3": 9.47, "volume_Å3_per_atom": 19.13, "magnetic_order": "none", "formation_energy_with_spin_orbit_eV_per_atom": -0.669, "band_gap_with_spin_orbit_eV": 0.0, "states_at_fermi_level_with_spin_orbit_per_eV_per_atom": 0.4, "dimensions_of_bonding": 3, "is_polar": false, "nearest_neighbours_Å": {"Pt–Ga": 2.45, "Sr–Ga": 3.18}, "neighbours": {"Sr": "9 Ga at 3.18 to 3.63 Å and 4 Pt (2 at 3.37 and 2 at 3.67 Å)", "Pt1": "7 Ga at 2.47 to 2.61 Å", "Pt2": "7 Ga at 2.45 to 2.62 Å and 2 Sr at 3.37 Å", "Pt3": "7 Ga at 2.53 to 2.66 Å and 2 Sr at 3.67 Å", "Ga1": "4 Pt (1 at 2.51, 2 at 2.61 and 1 at 2.66 Å) and 4 Ga (2 at 2.81, 1 at 2.86 and 1 at 2.90 Å)", "Ga2": "4 Pt (1 at 2.56, 1 at 2.60 and 2 at 2.62 Å) and 6 Ga (1 at 2.81, 1 at 2.86 and 4 at 2.87 Å)", "Ga3 and Ga5": "3 Pt at 2.53 to 2.61 Å, 4 Ga at 2.81 to 3.23 Å and 2 Sr at 3.25 to 3.26 Å", "Ga4": "4 Pt (1 at 2.45, 1 at 2.47 and 2 at 2.61 Å) and 3 Ga (2 at 2.87 and 1 at 2.98 Å)", "Ga6": "3 Pt (1 at 2.51 and 2 at 2.53 Å), 3 Ga (2 at 2.87 and 1 at 2.90 Å) and 3 Sr (1 at 3.18 and 2 at 3.41 Å)"}, "shortest_distances_of_other_pairs_Å": {"Pt–Pt": 3.54}, "lowest_mixture_of_other_formulas": [{"formula": "SrPt3Ga5", "space_group": "Pnma", "share_of_atoms": 0.72, "formation_energy_eV_per_atom": -0.788, "structure_is_by_analogy": true}, {"formula": "SrPtGa6", "space_group": "P4/mmm", "share_of_atoms": 0.16, "formation_energy_eV_per_atom": -0.552, "structure_is_from": "OQMD"}, {"formula": "PtGa2", "space_group": "Fm-3m", "share_of_atoms": 0.12, "formation_energy_eV_per_atom": -0.63, "structure_is_from": "the Materials Project"}], "energy_above_that_mixture_meV_per_atom": 48}, "notes_on_the_results": {"notes": ["The relaxed crystal is itself among the listed phases, one from Alexandria.", "No lower state came from starting with parallel or opposed spins."]}, "run_times": {"relaxation_and_ground_state": ["The learned potential PET-MAD, first guess at the structure, which DFT may not use (20 atoms): 13 s on 4 vCPUs (AMD EPYC).", "Our DFT code, r²SCAN single point (20 atoms, 24 k-points, spin-polarised): 53 s on 4 vCPUs (Intel Xeon).", "Our DFT code, r²SCAN single point, 12 runs (20 atoms): from 10 s (90 k-points, light settings) to 48 s (90 k-points, spin-polarised, light settings) on 16 vCPUs (Intel Xeon), summing to 6.1 min.", "Our DFT code, r²SCAN relaxation (20 atoms, 108 k-points, 6 steps): 47 s on 16 vCPUs (Intel Xeon).", "Our DFT code, r²SCAN single point with band energies (20 atoms, 120 k-points, bands at 184 k-points): 84 s on 16 vCPUs (Intel Xeon).", "Our DFT code, r²SCAN single point with density of states (20 atoms, 48 k-points, 384-point k-mesh for the density of states): 21 s on 16 vCPUs (Intel Xeon).", "Our DFT code, r²SCAN+SOC single point with density of states (20 atoms, 48 k-points, 384-point k-mesh for the density of states): 96 s on 16 vCPUs (Intel Xeon).", "Together these used 2.8 vCPU-hours."]}}